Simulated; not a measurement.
{"formula": "TiV2Cr", "space_group": "P4/mmm", "property": "Bader charges", "method": {"name": "r²SCAN, with Bader's analysis of the density", "program": "our DFT code", "known_error": "In our tests on over 100 crystals, our DFT code's and VASP's mean charges of an element differed by 0.01 e in the median, and by about 0.3 e at most, in perchlorates, where our DFT code's match a calculation with all the electrons."}, "notes": ["A Bader charge is not an oxidation state: in a salt it's usually smaller, and in an alloy it also counts how the atoms share the space.", "Our own script averages the atoms' charges, and gives any maximum of the density on a bond between two like atoms of a non-metal or metalloid to those atoms.", "Electrons between the atoms, as in an electride, count as an atom's unless the density has a maximum there.", "The remaining notes are on the crystal's structure and ground state.", "r²SCAN puts the magnetic metals Cr, Fe and Co too low in energy beside many of their compounds, so one that has been made can seem unstable, most of all where that element is among its competing phases.", "r²SCAN can give a metal moments that are too large, or that the real one lacks, and can choose the wrong order."], "structure": {"cell": {"a": 3.021, "c": 6.238}, "sites": [["Ti", "1a", 0, 0, 0], ["V", "2h", 0.5, 0.5, 0.2733], ["Cr", "1b", 0, 0, 0.5]], "relaxed_in": "r²SCAN", "starting_structure": "a calculated one from the Alexandria database"}, "values": {"mean_charges_e": {"Ti": 0.67, "V": -0.06, "Cr": -0.56}, "mean_basin_volumes_Å3": {"Ti": 12.8, "V": 14.6, "Cr": 15.0}}, "ground_state": {"method": "r²SCAN", "program": "our DFT code", "energy_above_hull_meV_per_atom": 82, "magnetic_order": "ferrimagnetic"}, "run_times": {"this_property": ["Our DFT code, r²SCAN single point with Bader charges (4 atoms, 3,584 k-points, spin-polarised): 2.1 min on 4 vCPUs (Intel Xeon)."]}}